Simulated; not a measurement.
{"formula": "UO2(C2O4)·3H2O", "space_group": "P2_1/c", "property": "orbital make-up of the electronic states", "method": {"name": "r²SCAN+rVV10, with Löwdin's projections of the states", "program": "our DFT code", "known_error": "In our tests on 61 crystals, our DFT code and VASP agreed within 0.05 eV on a centre and 1 point on a share nine times in ten, but another choice of orbitals often changes a share by 10 to 60% of itself, and typically moves a centre by 0.1 eV, or by 0.3 for an early metal's d and 0.7 for a metal's p."}, "notes": ["Our DFT code projects the states on free atoms' orbitals, made orthogonal by Löwdin's method, and our own script averages over energy, so counts and shares are approximate.", "A shell's centre is the mean energy of the middle 80% of its filled states, over all its element's atoms, and its marks are the means around their 10% and 90% points. Its count includes its share of the bonds, so a formally empty shell has one too.", "Energies are from the valence-band top, and states are counted down to −12 eV. A shell may have gaps between its marks, so its centre is a mean and needn't be a level. Weight in a distant band can pull a mark far out, and the centre too.", "In reality the 5f states of U are much changed by spin–orbit coupling and by correlation, which are left out, so their figures are only a rough guide.", "The shares of the highest filled and the lowest empty state are means over any states that are degenerate with them. Those within 0.3 eV can differ, since a flatter band nearby can outweigh that state.", "The rest of the states lies in shells that aren't named, such as most elements' outer s, or in no orbital, as between the atoms. Most metals' empty p shells aren't projected on, so their neighbours' counts and shares take in part of that weight.", "The d shell of U is wide enough to take in part of the neighbours' states, so its weight in the filled states can be too high.", "The remaining notes are on the crystal's structure and ground state.", "A real form can lie above another if it is made at high pressure or temperature. DFT can also misrank two forms, as r²SCAN puts rutile above anatase, and hcp Co above bcc.", "Where empty 5f levels set the gap, that in r²SCAN+rVV10 can be far narrower than a hybrid functional's, and we haven't tested it against measurement.", "With spin–orbit coupling a gap in r²SCAN+rVV10 is usually too narrow, so it needn't be nearer the real one than the gap without."], "caution": "Some of these results are doubtful; see the notes after them.", "values": {"filled_shells": {"U 6d": {"electrons_per_atom": 1.7, "centre_eV": -3.51, "lower_mark_eV": -6.9, "upper_mark_eV": -1.8}, "U 5f": {"electrons_per_atom": 2.6, "centre_eV": -1.69, "lower_mark_eV": -4.0, "upper_mark_eV": -0.5}, "H 1s": {"electrons_per_atom": 0.4, "centre_eV": -6.58, "lower_mark_eV": -7.6, "upper_mark_eV": -3.8}, "C 2p": {"electrons_per_atom": 1.8, "centre_eV": -6.28, "lower_mark_eV": -10.5, "upper_mark_eV": -2.5}, "O 2p": {"electrons_per_atom": 4.7, "centre_eV": -3.09, "lower_mark_eV": -7.0, "upper_mark_eV": -0.8}}, "shares_within_0.3_eV_of_the_valence_band_top_percent": {"O 2p": 78, "C 2p": 8, "U 5f": 3, "U 6d": 1, "the rest": 9}, "shares_within_0.3_eV_of_the_conduction_band_bottom_percent": {"U 5f": 95, "O 2p": 3, "U 6d": 1, "the rest": 1}, "shares_of_the_highest_filled_state_percent": {"O 2p": 78, "C 2p": 8, "U 5f": 4, "U 6d": 1, "the rest": 9}, "shares_of_the_lowest_empty_state_percent": {"U 5f": 98, "C 2p": 1, "the rest": 1}}, "structure": {"cell": {"a": 5.478, "b": 17.014, "c": 9.617, "beta": 110.88}, "sites": [["U", "4e", 0.002, 0.0673, 0.2464], ["H", "4e", 0.0695, 0.747, 0.2673], ["H", "4e", 0.142, 0.2182, 0.1536], ["H", "4e", 0.2608, 0.2406, 0.4443], ["H", "4e", 0.407, 0.1833, 1.0173], ["H", "4e", 0.2387, 0.646, 0.7749], ["H", "4e", 0.427, 0.717, 0.8298], ["C", "4e", 0.4685, 0.5414, 0.9677], ["C", "4e", 0.4683, 0.0406, 0.9638], ["O", "4e", 0.0648, 0.2041, 0.2287], ["O", "4e", 0.1872, 0.5818, 0.1401], ["O", "4e", 0.1864, 0.0581, 0.1289], ["O", "4e", 0.322, 0.2698, 0.537], ["O", "4e", 0.2601, 0.5488, 0.8578], ["O", "4e", 0.2716, 0.0462, 0.8478], ["O", "4e", 0.2644, 0.7004, 0.7511], ["O", "4e", 0.3787, 0.5955, 0.4715], ["O", "4e", 0.3703, 0.0942, 0.471]], "relaxed_in": "r²SCAN+rVV10", "starting_structure": "a measured one from the Crystallography Open Database"}, "ground_state": {"method": "r²SCAN+rVV10", "program": "our DFT code", "energy_above_hull_meV_per_atom": 54, "magnetic_order": "none"}, "notes_on_the_results": {"notes": ["What a shell has below the lowest energy that is counted, as in the 2s bands of N, O and F, is left out, so its count can be short. That limit may run through a band here, so the marks and centres of C 2p may depend on it.", "The remaining notes are on the crystal's structure and ground state.", "The crystal's relaxation moved far from the starting structure.", "Another structure of this formula, one from the Materials Project in space group P2_1/c too but with its atoms arranged differently, lies 15 meV per atom below the crystal.", "The ground state's band edges weren't searched for again with spin–orbit coupling, so its gap with that may be too wide."]}, "run_times": {"this_property": ["Our DFT code, r²SCAN+rVV10 single point with density of states (72 atoms, 45 k-points, 308-point k-mesh for the density of states): 3.5 min on 16 vCPUs (AMD EPYC)."]}}